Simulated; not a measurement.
{"formula": "Sc6PdAs2Se3", "space_group": "C2/m", "property": "Bader charges", "method": {"name": "r²SCAN, with Bader's analysis of the density", "program": "our DFT code", "known_error": "In our tests on over 100 crystals, our DFT code's and VASP's mean charges of an element differed by 0.01 e in the median, and by about 0.3 e at most, in perchlorates, where our DFT code's match a calculation with all the electrons."}, "notes": ["A Bader charge is not an oxidation state: in a salt it's usually smaller, and in an alloy it also counts how the atoms share the space.", "Our own script averages the atoms' charges, and gives any maximum of the density on a bond between two like atoms of a non-metal or metalloid to those atoms.", "Electrons between the atoms, as in an electride, count as an atom's unless the density has a maximum there."], "values": {"mean_charges_e": {"Sc": 1.63, "Pd": -1.81, "As": -1.81, "Se": -1.46}, "mean_basin_volumes_Å3": {"Sc": 11.3, "Pd": 29.8, "As": 29.7, "Se": 29.5}}, "structure": {"cell": {"a": 16.937, "b": 3.835, "c": 7.782, "beta": 103.89}, "sites": [["Sc", "4i", 0.1658, 0, 0.0896], ["Sc", "4i", 0.1706, 0, 0.5754], ["Sc", "4i", 0.4985, 0, 0.7576], ["Pd", "2a", 0, 0, 0], ["As", "4i", 0.3343, 0, 0.6678], ["Se", "2c", 0, 0, 0.5], ["Se", "4i", 0.3318, 0, 0.1681]], "relaxed_in": "r²SCAN", "starting_structure": "a calculated one from the Alexandria database"}, "ground_state": {"method": "r²SCAN", "program": "our DFT code", "energy_above_hull_meV_per_atom": 67, "magnetic_order": "none"}, "run_times": {"this_property": ["Our DFT code, r²SCAN single point with Bader charges (12 atoms, 392 k-points): 20 s on 16 vCPUs (AMD EPYC)."]}}